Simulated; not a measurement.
{"series": "On HfF₄(100), Al(CH₃)₃ hands one CH₃ after another to one Hf atom", "what_changes": "the number that the atom has already", "about": "These values are gathered from the members' own records, and the series may have further members that aren't given here. A pair of members is compared in the methods that have both. The methods disagree on it if two put it in opposite orders, each by more than any stated margin, and it's otherwise too close to tell if one is within that margin. Signs are counted likewise. A percentage is null where the mean size is within the margin. Agreement between methods doesn't show that they're right.", "quantities": [{"quantity": "the adsorption energy, in eV", "methods_and_checks": ["A model of a step in thermal atomic layer etching. Materials and reagents are varied systematically, so this pair needn't be a known or workable etch. A star marks what is bound to the surface. Each gas is the one written molecule, though some would condense or form dimers, as those of Al and Ga do strongly. Plane-wave PAW DFT on slabs in the DFT code, with no zero-point terms. A learned potential proposed the structures, r²SCAN+rVV10 converged them, and any other method is a single point on those. This sort missed our check against the temperatures at which chlorosilanes begin to exchange Cl for F on fluoride powders, which tests only an order. Over 14 cases, the path's highest point over the free reagent in r²SCAN+rVV10 put 16 of 22 like pairs (73%) in the measured order, where the mark was 75% and chance gives 50%. No other reagent or sort of surface was tested. Si(CH₃)₄, which doesn't react, lay above SiCl₄ on 5 of the 5 fluorides that have both values, where the mark was 5 of 6. No single step's measured barrier was found. RPBE has no dispersion term, so can put a state that dispersion binds, as it does a large adsorbed molecule, far too high. The methods' agreement is therefore also counted without it. A search with twice the effort and another seed led DFT to a highest saddle or a product over 0.1 eV lower in 8 of 28 repeated cases (by up to 1.19 eV), and to another sort of outcome in 3. On bare oxides alone, it found a lower one in 4 of 7. "], "members": [{"member": "0", "note": "F* + Al(CH₃)₃ → CH₃* + AlF(CH₃)₂. The gas is bound as an adduct, by its Al to the surface's F.", "r²SCAN+rVV10": -1.51, "HSE06-D3(BJ)": -1.41, "rev-vdW-DF2": -1.15, "RPBE": -0.16, "ωB97M-V": -1.46}, {"member": "1", "note": "F* + Al(CH₃)₃ → CH₃* + AlF(CH₃)₂. The gas is bound as an adduct, by its Al to the surface's F. Its own record lists a doubt.", "r²SCAN+rVV10": -1.48, "HSE06-D3(BJ)": -1.38, "rev-vdW-DF2": -1.13, "RPBE": -0.14, "ωB97M-V": -1.44}, {"member": "2", "note": "F* + Al(CH₃)₃ → CH₃* + AlF(CH₃)₂. The gas is bound as an adduct, by its Al to the surface's F. Once the gas had left, the ligand moved to another atom. The forms with several ligands are from one search alone. Its own record lists a doubt.", "r²SCAN+rVV10": -1.41, "HSE06-D3(BJ)": -1.3, "rev-vdW-DF2": -1.07, "RPBE": 0.07, "ωB97M-V": -1.38}], "agreement": {"margin": 0.03, "all methods but RPBE": {"on_each_member's_sign": {"agree": 3, "disagree": 0}, "on_each_pair's_order": {"agree": 2, "disagree": 0, "too_close_to_tell": 1}}, "all methods": {"on_each_member's_sign": {"agree": 2, "disagree": 1}, "on_each_pair's_order": {"agree": 2, "disagree": 0, "too_close_to_tell": 1}}, "HSE06-D3(BJ) against r²SCAN+rVV10": {"on_each_member's_sign": {"agree": 3, "disagree": 0}, "on_each_pair's_order": {"agree": 2, "disagree": 0, "too_close_to_tell": 1}, "mean_difference": 0.103, "mean_absolute_difference_as_percent_of_the_mean_size": 7.0, "mean_absolute_difference_in_changes_between_members_as_percent_of_their_mean_size": 10.0}, "rev-vdW-DF2 against r²SCAN+rVV10": {"on_each_member's_sign": {"agree": 3, "disagree": 0}, "on_each_pair's_order": {"agree": 2, "disagree": 0, "too_close_to_tell": 1}, "mean_difference": 0.35, "mean_absolute_difference_as_percent_of_the_mean_size": 23.9, "mean_absolute_difference_in_changes_between_members_as_percent_of_their_mean_size": 20.0}, "ωB97M-V against r²SCAN+rVV10": {"on_each_member's_sign": {"agree": 3, "disagree": 0}, "on_each_pair's_order": {"agree": 2, "disagree": 0, "too_close_to_tell": 1}, "mean_difference": 0.04, "mean_absolute_difference_as_percent_of_the_mean_size": 2.7, "mean_absolute_difference_in_changes_between_members_as_percent_of_their_mean_size": 20.0}, "RPBE against r²SCAN+rVV10": {"on_each_member's_sign": {"agree": 2, "disagree": 1}, "on_each_pair's_order": {"agree": 2, "disagree": 0, "too_close_to_tell": 1}, "mean_difference": 1.39, "mean_absolute_difference_as_percent_of_the_mean_size": 94.8, "mean_absolute_difference_in_changes_between_members_as_percent_of_their_mean_size": 140.0}}}, {"quantity": "the reaction energy, in eV", "methods_and_checks": ["A model of a step in thermal atomic layer etching. Materials and reagents are varied systematically, so this pair needn't be a known or workable etch. A star marks what is bound to the surface. Each gas is the one written molecule, though some would condense or form dimers, as those of Al and Ga do strongly. Plane-wave PAW DFT on slabs in the DFT code, with no zero-point terms. A learned potential proposed the structures, r²SCAN+rVV10 converged them, and any other method is a single point on those. This sort missed our check against the temperatures at which chlorosilanes begin to exchange Cl for F on fluoride powders, which tests only an order. Over 14 cases, the path's highest point over the free reagent in r²SCAN+rVV10 put 16 of 22 like pairs (73%) in the measured order, where the mark was 75% and chance gives 50%. No other reagent or sort of surface was tested. Si(CH₃)₄, which doesn't react, lay above SiCl₄ on 5 of the 5 fluorides that have both values, where the mark was 5 of 6. No single step's measured barrier was found. RPBE has no dispersion term, so can put a state that dispersion binds, as it does a large adsorbed molecule, far too high. The methods' agreement is therefore also counted without it. A search with twice the effort and another seed led DFT to a highest saddle or a product over 0.1 eV lower in 8 of 28 repeated cases (by up to 1.19 eV), and to another sort of outcome in 3. On bare oxides alone, it found a lower one in 4 of 7. "], "members": [{"member": "0", "note": "F* + Al(CH₃)₃ → CH₃* + AlF(CH₃)₂.", "r²SCAN+rVV10": 0.18, "HSE06-D3(BJ)": 0.15, "rev-vdW-DF2": 0.2, "RPBE": 0.33, "ωB97M-V": 0.14}, {"member": "1", "note": "F* + Al(CH₃)₃ → CH₃* + AlF(CH₃)₂. The forms with several ligands are from one search alone. The surface after is in the lowest form that was found with the ligand on that atom, and not the path's own. With 2 CH₃, a form with a ligand on a neighbouring atom may lie lower. Its own record lists a doubt.", "r²SCAN+rVV10": 0.46, "rev-vdW-DF2": 0.45, "RPBE": 0.64, "HSE06-D3(BJ)": 0.44, "ωB97M-V": 0.4}, {"member": "2", "note": "F* + Al(CH₃)₃ → CH₃* + AlF(CH₃)₂. The forms with several ligands are from one search alone. The surface after is in the lowest form that was found with the ligand on that atom, and not the path's own. With 3 CH₃, a form with a ligand on a neighbouring atom may lie lower. r²SCAN+rVV10 chose that product, and in RPBE the path's own is lower. Its own record lists a doubt. ", "r²SCAN+rVV10": 0.96, "rev-vdW-DF2": 0.96, "RPBE": 1.29, "HSE06-D3(BJ)": 0.94, "ωB97M-V": 0.97}], "agreement": {"margin": 0.03, "all methods but RPBE": {"on_each_member's_sign": {"agree": 3, "disagree": 0}, "on_each_pair's_order": {"agree": 3, "disagree": 0}}, "all methods": {"on_each_member's_sign": {"agree": 3, "disagree": 0}, "on_each_pair's_order": {"agree": 3, "disagree": 0}}, "HSE06-D3(BJ) against r²SCAN+rVV10": {"on_each_member's_sign": {"agree": 3, "disagree": 0}, "on_each_pair's_order": {"agree": 3, "disagree": 0}, "mean_difference": -0.0233, "mean_absolute_difference_as_percent_of_the_mean_size": 4.4, "mean_absolute_difference_in_changes_between_members_as_percent_of_their_mean_size": 1.3}, "rev-vdW-DF2 against r²SCAN+rVV10": {"on_each_member's_sign": {"agree": 3, "disagree": 0}, "on_each_pair's_order": {"agree": 3, "disagree": 0}, "mean_difference": 0.00333, "mean_absolute_difference_as_percent_of_the_mean_size": 1.9, "mean_absolute_difference_in_changes_between_members_as_percent_of_their_mean_size": 3.8}, "ωB97M-V against r²SCAN+rVV10": {"on_each_member's_sign": {"agree": 3, "disagree": 0}, "on_each_pair's_order": {"agree": 3, "disagree": 0}, "mean_difference": -0.03, "mean_absolute_difference_as_percent_of_the_mean_size": 6.9, "mean_absolute_difference_in_changes_between_members_as_percent_of_their_mean_size": 9.0}, "RPBE against r²SCAN+rVV10": {"on_each_member's_sign": {"agree": 3, "disagree": 0}, "on_each_pair's_order": {"agree": 3, "disagree": 0}, "mean_difference": 0.22, "mean_absolute_difference_as_percent_of_the_mean_size": 41.3, "mean_absolute_difference_in_changes_between_members_as_percent_of_their_mean_size": 23.1}}}]}